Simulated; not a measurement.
{"formula": "Tl2Ra2Ca2Cu3O10", "space_group": "Imm2", "property": "magnetic ground state among collinear orders", "method": {"name": "r²SCAN+U (U = 3 eV on Cu)", "program": "dft", "known_error": "It can choose the wrong order, or give one to a crystal that really has none, and on three antiferromagnets of divalent Cu in our tests, r²SCAN with a U made the strongest coupling 1.3 to 1.9 times the measured one."}, "notes": ["The moments are spins alone, and a site's is that within a sphere whose radius is about 0.4 of its atom's shortest bond.", "A label such as Cu1 counts that element's sites, in the structure's order.", "The values with spin–orbit coupling rest on a further run, with no atom moved and the spins started along c. All the others leave it out.", "Nearly all the compounds of Ra from which the hull is built are copies of like elements' compounds, so a missing competing phase is likelier than usual."], "caution": "Some of these results are doubtful; see the notes after them.", "values": {"magnetic_order": "antiferromagnetic", "kind_of_order_is_decided_in_this_method": true, "net_moment_μB_per_formula_unit": 0.0, "site_moments_μB": {"Cu1": [0.54, -0.54], "Cu2": [0.55, -0.55]}, "with_spin_orbit": {"sizes_of_spin_moments_μB": {"Cu": 0.54}}, "without_it_on_the_same_k_points": {"sizes_of_spin_moments_μB": {"Cu": 0.55}}, "list_of_orders": [{"order": "the ground state's order (spins opposed in all of the Cu1–Cu2 pairs at 3.06 Å, all of the Cu1–Cu1 pairs at 3.87 Å, all of the Cu2–Cu2 pairs at 3.87 Å and half at 12.72 Å)", "energy_meV_per_magnetic_atom": -120}, {"order": "spins opposed in none of the Cu1–Cu2 pairs at 3.06 Å, all of the Cu1–Cu1 pairs at 3.87 Å, all of the Cu2–Cu2 pairs at 3.87 Å and half at 12.72 Å", "energy_meV_per_magnetic_atom": -118}, {"order": "spins opposed in all of the Cu1–Cu2 pairs at 3.06 Å, half of the Cu1–Cu1 pairs at 3.87 Å, half of the Cu2–Cu2 pairs at 3.87 Å and half at 12.72 Å", "energy_meV_per_magnetic_atom": -25}, {"order": "parallel spins (0.4 μB on only 2/3 of the Cu)", "energy_meV_per_magnetic_atom": 0}]}, "structure": {"cell": {"a": 3.874, "b": 37, "c": 3.883}, "sites": [["Tl", "4d", 0, 0.2193, 0], ["Ra", "4d", 0, 0.3611, 0.0073], ["Ca", "4d", 0, 0.4572, 0.007], ["Cu", "2a", 0, 0, 0.007], ["Cu", "4d", 0, 0.0827, 0.0071], ["O", "2a", 0, 0, 0.507], ["O", "2b", 0, 0.5, 0.507], ["O", "4d", 0, 0.0843, 0.5071], ["O", "4d", 0, 0.1655, 0.0069], ["O", "4d", 0, 0.2739, 0.0805], ["O", "4d", 0, 0.4157, 0.507]], "relaxed_in": "r²SCAN+U (U = 3 eV on Cu)", "starting_structure": "a guess, made by putting other elements into another crystal's structure, with its cell estimated from like compounds, by learned potentials and a fit to DFT's volumes"}, "ground_state": {"method": "r²SCAN+U", "program": "dft", "energy_above_hull_meV_per_atom": 16}, "notes_on_the_results": {"notes": ["By their coarse meshes of k-points, the list's energies can be several meV off.", "Two compounds that might be among its lowest competing phases, Tl₇Ra₈Ca₈Cu₁₂O₃₉ (structure by analogy, space group I4/mmm, with 74 atoms in its primitive cell) and Tl₅Ra₆Ca₆Cu₉O₂₉ (structure by analogy, space group P4/mmm, with 55 atoms in its primitive cell), went uncalculated, so the energy above the hull may be too low.", "Spins are opposed in all of the Cu1–Cu2 pairs at 3.06 Å and in all of the Cu1–Cu1 pairs at 3.88 Å. The pairs that O bridges at over 140° are Cu–O–Cu at 3.88 Å (176 to 180°), all opposed.", "This is the lowest state found from 12 collinear starts. The list's distances and energies, per Cu, are from rougher runs with fewer k-points, on the structure relaxed from parallel spins. With the two compared states relaxed and with the full k-points, this state lies 137 meV per Cu below parallel spins. The list leaves out further states, from −24 up.", "The electrons with a U may settle in several states, and this is the lowest that a search found in this cell.", "The crystal comes out as a metal with its U, which suits insulators: a U favours moments, and an order of charges or orbitals that would open a gap can be missed."]}}